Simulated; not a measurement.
{"formula": "Bi3O2Se3", "space_group": "I4/mmm", "property": "band gap under pressure", "method": {"name": "r²SCAN+rVV10, from cells of slightly less and more volume with the shape and atoms relaxed, at 0 K", "program": "dft", "known_error": "In our tests of r²SCAN on nine mostly stiff crystals without moments, the gap's dE/d ln V was on average 1.0 eV from the measured one and its dE/dP 7 meV per GPa, though a soft crystal's error per GPa can be many times that."}, "notes": ["Its molecules, chains or layers are only weakly bound to one another, so the modulus, and any slope per GPa, is rough.", "The remaining notes are on the crystal's structure and ground state.", "The ground state's two gaps alone don't show whether spin–orbit coupling has inverted the bands.", "Without spin–orbit coupling, the gap in r²SCAN+rVV10 of a compound of Pb, Bi or Po can be far wider than the real one, as it is in PbTe and Bi₂Te₃.", "With spin–orbit coupling a gap in r²SCAN+rVV10 is usually too narrow, unless the bands are inverted, so it needn't be nearer the real one than the gap without."], "caution": "Some of these results are doubtful; see the notes after them.", "structure": {"cell": {"a": 4.017, "c": 44.73}, "sites": [["Bi", "4e", 0, 0, 0.0579], ["Bi", "4e", 0, 0, 0.2049], ["Bi", "4e", 0, 0, 0.3869], ["O", "8g", 0, 0.5, 0.0856], ["Se", "4e", 0, 0, 0.146], ["Se", "4e", 0, 0, 0.2825], ["Se", "4e", 0, 0, 0.4738]], "relaxed_in": "r²SCAN+rVV10", "starting_structure": "a calculated one, made by putting other elements into a structure from the Materials Project or the Crystallography Open Database and relaxing it with the learned potential PET-OMat"}, "values": {"gap_slope_with_pressure_meV_per_GPa": -11.7, "gap_slope_with_log_volume_eV": 0.78, "least_direct_gap_slope_with_log_volume_eV": 0.81, "hydrostatic_bulk_modulus_GPa": 66.2}, "ground_state": {"method": "r²SCAN+rVV10", "program": "dft", "energy_above_hull_meV_per_atom": 39, "band_gap_eV": 0.59, "band_gap_with_spin_orbit_eV": 0.13, "magnetic_order": "none"}, "notes_on_the_results": {"notes": ["With 2% less and more volume (steps of 0.02 in ln V), and the shape and atoms relaxed, the pressure changes by +1.41 and −1.24 GPa, which is a bulk modulus of 66.2 GPa. Each 1% of volume changes a by 0.21% and c by 0.59%.", "The r²SCAN+rVV10 gap changes by −13 meV when squeezed and by +18 meV when stretched, so dE/d ln V is 0.78 eV and dE/dP is −11.7 meV per GPa.", "The least direct gap changes by −14 meV when squeezed and by +18 meV when stretched, so its dE/d ln V is 0.81 eV and its dE/dP is −12.3 meV per GPa.", "Its elastic constants didn't settle whether the structure is mechanically stable, and these results are for it with its symmetry kept.", "A slope of under 1 eV in the volume is within the method's error, so even its sign is unsure.", "Spin–orbit coupling more than halves the gap in r²SCAN+rVV10, so these values, which leave it out, may be far off."]}, "run_times": {"this_property": ["r²SCAN+rVV10 relaxation in a fixed cell, 5 runs (16 atoms, 121 k-points): from 17 s (4 steps) to 29 s (3 steps) on 16 vCPUs, summing to 1.9 min.", "r²SCAN+rVV10 single point with band energies, 3 runs (16 atoms, 81 k-points, bands at 27 k-points): 8 to 11 s each on 16 vCPUs (AMD EPYC), summing to 28 s.", "Together these used 38 vCPU-minutes."]}}